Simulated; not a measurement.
{"material": "amorphous Fe₄₅B₃₀Co₂₅", "nominal_atomic_percent": {"B": 30.0, "Co": 25.0, "Fe": 45.0}, "how_its_cells_were_made": "The learned potential PET-OMat-S 1.0 cooled 4 melts of about 100 atoms (starting temperature 2500 to 2700 K) at 69 to 75 K/ps, with its pressure corrected to DFT's, to 45% of their starting temperature, and then to 300 K in a few ps. VASP, in r²SCAN at one k-point, with collinear spin from a ferromagnetic start, then relaxed each glass's atoms and volume at 0 K. So fast a quench leaves more disorder than a real glass has, and the composition may really crystallise or unmix.", "cell": "Number 2 of 4. One cell's values scatter about the glass's.", "atoms_in_the_cell": {"B": 31, "Co": 25, "Fe": 46}, "structure": {"method": "A learned potential's quench, relaxed in r²SCAN by VASP.", "cubic_cell_side_angstrom": 9.941, "positions_angstrom": {"B": [[5.45, 2.68, 8.24], [8.32, 9.62, 2.7], [3.04, 5.78, 7.79], [7.24, 0.43, 9.93], [5.87, 9.45, 0.79], [0.48, 3.07, 2.39], [2.89, 9.28, 3.32], [7.63, 4.88, 2.43], [3.88, 5.07, 9.1], [2.29, 3.1, 4.65], [5.65, 4.7, 6.1], [0.19, 3.1, 6.42], [6.96, 6.74, 3.79], [6.81, 5.32, 0.89], [6.52, 8.07, 4.91], [1.65, 7.82, 5.79], [2.79, 8.63, 0.03], [1.73, 5.35, 1.04], [6.83, 7.54, 8.04], [6.89, 2.22, 4.05], [2.53, 7.75, 4.22], [9.45, 9.59, 5.57], [0.17, 1.59, 8.91], [2.33, 0.62, 7.04], [9.62, 5.41, 8.59], [4.54, 4.31, 2.91], [4.02, 0.5, 4.23], [6.01, 0.4, 6.68], [8.62, 0.07, 1.0], [0.29, 0.54, 0.42], [9.89, 7.1, 3.28]], "Co": [[5.63, 4.27, 9.51], [5.71, 6.89, 0.09], [8.51, 0.92, 4.39], [0.79, 9.21, 7.03], [9.89, 1.13, 2.39], [4.04, 0.22, 0.05], [9.22, 1.29, 6.93], [1.28, 6.04, 4.57], [9.63, 7.44, 5.71], [8.56, 2.01, 0.32], [5.25, 8.39, 6.51], [0.13, 6.39, 0.26], [3.72, 4.98, 1.11], [3.55, 6.17, 3.38], [5.41, 6.31, 4.97], [2.72, 6.71, 9.64], [9.49, 5.12, 6.59], [8.9, 9.87, 8.82], [1.61, 2.41, 7.67], [7.1, 1.5, 8.0], [5.71, 5.95, 2.44], [6.44, 8.45, 2.51], [1.96, 0.49, 9.05], [8.96, 7.47, 7.96], [9.77, 8.56, 1.79]], "Fe": [[4.09, 3.94, 7.32], [3.94, 4.3, 4.91], [9.23, 3.36, 8.27], [3.47, 2.78, 9.28], [8.18, 3.09, 5.6], [3.44, 1.9, 5.72], [4.86, 2.34, 3.7], [8.66, 4.33, 0.55], [4.1, 7.94, 1.54], [5.81, 2.45, 6.0], [5.73, 1.77, 0.12], [7.62, 5.81, 8.95], [1.62, 4.56, 8.99], [1.9, 4.39, 6.27], [3.36, 6.66, 5.97], [2.04, 9.87, 1.51], [0.35, 3.57, 4.41], [7.02, 1.09, 2.21], [1.22, 6.65, 7.52], [5.21, 6.17, 7.69], [7.72, 9.14, 6.57], [6.15, 0.25, 4.61], [4.6, 0.29, 2.3], [5.99, 9.32, 8.61], [1.29, 2.58, 0.59], [3.1, 8.49, 7.83], [7.34, 6.41, 6.25], [2.94, 9.39, 5.53], [8.33, 8.27, 4.09], [4.33, 0.97, 7.71], [3.81, 2.54, 1.59], [6.47, 4.3, 4.2], [8.69, 5.54, 4.26], [0.99, 1.34, 5.37], [6.97, 4.04, 7.54], [7.71, 8.18, 0.1], [0.79, 8.43, 9.46], [1.82, 7.19, 2.14], [0.84, 9.11, 3.96], [4.59, 8.28, 4.05], [8.17, 6.77, 1.95], [8.43, 3.1, 2.94], [2.29, 4.16, 2.87], [0.12, 5.14, 2.37], [6.2, 3.45, 1.81], [2.26, 1.53, 3.3]]}}, "density": {"method": "The volume that VASP's r²SCAN gave after the learned potential's quench.", "known_error": "Against 31 measured amorphous metals it was 3% high on average, and its root-mean-square error in a change was 9%.", "g_per_cm3": 7.4}}